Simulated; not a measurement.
{"step": "Co(iPr-amd)2* + H* → Co(iPr-amd)* + HiPr-amd*", "abbreviations": {"HiPr-amd": "N,N'-diisopropylacetamidine, C8H18N2", "iPr-amd": "N,N'-diisopropylacetamidinate, C8H17N2"}, "face": "Co(0001)", "about": "Part of a network of reactions for the thermal atomic layer deposition of Co on itself. The slab was cut from the crystal at rev-vdW-DF2's lattice (a = 2.478, c = 4.003 Å), and is 6.0 Å thick, with its lowest 50% of atoms held. It's a magnet in rev-vdW-DF2, with up to 1.7 μB on an atom, and the learned potentials that proposed its structures take no spin. In rev-vdW-DF2's tests of this slab with Cl, CO and an adatom, a finer k-mesh than the energies' moved an energy of adsorption by up to 0.02 eV (1.2%), a wider cell (where the site was the same) by 0.01 eV (0.7%), and more held layers by 0.02 eV (0.9%), where the percentages are of those energies' mean size. r²SCAN+rVV10 makes the clean slab a stronger magnet than rev-vdW-DF2 does (1.80 μB an atom against 1.67), and can stand apart on it: counted from CH₄ and H₂, it puts a C atom 0.67 eV higher, against at most 0.13 on the pure metals without spin.", "method": "Plane-wave PAW DFT in our DFT code. rev-vdW-DF2 made the structures and vibrations, from starts that learned potentials proposed, and r²SCAN+rVV10, optB88-vdW and RPBE are single points on those structures. optB88-vdW is close kin to rev-vdW-DF2, so their agreement shows little, and RPBE has no dispersion, so it binds large fragments too weakly. A star marks what is adsorbed. Each fragment is alone in its cell on a clean face, where a film that grows is crowded and rough. Energies are electronic, with no zero-point energy unless they say so. The slab is Co100, with its lowest 50 atoms held, in a cell of 1.33 nm² by 25 Å, with a dipole correction. Its k-mesh is 2×2 shifted for structures and 2×2 shifted for energies, which are extrapolated from a Gaussian smearing of 0.2 eV. Each energy had a search for lower electronic states. rev-vdW-DF2's also tested for a magnet, and the other methods have spin only where it found one. Wavenumbers are with the slab held still, so by the reduced mass the stretch of a bond to one of its atoms is too low, by up to about half where that atom is much the lighter. Reactants and products are each at their lowest found, and apart, from runs that aren't among those timed here. For a metal complex that any cycle doses, a whole silane, H2, O2, O3 and N2O, that is only among the forms in which it lands from the gas. Atoms count as bonded within 1.22 times the sum of their covalent radii plus 0.1 Å, and hollows of different stacking aren't told apart.", "search": "The learned potential PET-MAD began 32 scans, and refined the lowest. Another learned potential climbed from 32 copies of the lowest tops. A second search began from a low pose of Co(iPr-amd)2* that DFT had relaxed. DFT tried 3 of the lowest paths, and a lower one may exist. Moves between sites and conformers are taken to be faster than the step. One calculator jumped between all these structures, which is the likely cause of any warning on its trajectory's energy.", "known_errors": ["Against 15 barriers of small molecules on Ru, Rh, Ir and NiAl, derived from measurements (three are those of functionals that match molecular beams, one of them RPBE), the mean absolute error was 0.41 eV (46% of the mean size) in rev-vdW-DF2, 0.50 (55%) in r²SCAN+rVV10, 0.35 (39%) in optB88-vdW and 0.16 (18%) in RPBE. On average rev-vdW-DF2 put the 7 from the gas 0.56 eV (77%) too low, the 5 splittings on the surface 0.29 eV (31%) too low and the 3 recombinations 0.28 eV (22%) too high. In rev-vdW-DF2, 29 differences between them of over 0.2 eV (0.87 on average) were 58% off, and 86% had the right sign. So rev-vdW-DF2 missed our pass mark (0.2 eV and 25%, with differences under 50% off and 85% right in sign). RPBE met it. Trends between faces are barely tested. No measured case had a halogen, a precursor or a large ligand, or was on Mo or a silicide.", "In all 26 whole reactions that were checked against tabulated enthalpies (of metal halides, carbonyls and RuO₄), all four methods put the way from the gaseous precursor to the film too far uphill, by a mean 1.6 to 1.9 eV a molecule (47% to 57% of the mean size). Their spread doesn't show this error, and how it's shared among the steps is unknown.", "A random 162 steps were searched again on PET-MAD alone, about three times as hard and from another seed. In rev-vdW-DF2 its top was over 0.1 eV lower (about 14% of a typical barrier) in 24, and that much higher in 11. Only 10 of the lower ones were converged saddles that lead to the products, and those were at most 0.5 eV lower.", "As a test of the program alone, VASP made r²SCAN+rVV10 single points on the same structures for 1099 steps of smaller fragments without spin. Its barriers differed from our DFT code's by a mean 0.004 eV (0.6% of their mean size), and by at most 0.03."], "outcome": "The top is a saddle that was converged on DFT's forces, with a negative curvature along its mode. DFT relaxations from its two sides gave the structures before and after it. Those could stop at 0.05 eV/Å, so either may be a shelf and no true minimum. It's the highest point of a path of several stages, not all of which DFT followed.", "top_above_the_reactants_eV": {"rev-vdW-DF2": 0.98, "r²SCAN+rVV10": 1.07, "optB88-vdW": 0.98, "RPBE": 0.74, "range": "0.33 eV, 35% of their mean size (0.09 eV without RPBE)"}, "reaction_energy_eV": {"rev-vdW-DF2": -0.19, "r²SCAN+rVV10": 0.05, "optB88-vdW": -0.04, "RPBE": -0.2, "range": "0.25 eV, 208% of their mean size (0.24 eV without RPBE)", "signs": "differ"}, "rates": {"about": "By transition-state theory, at kT/h over the highest in free energy of the top and the two sides, with no tunnelling, diffusion or count of equivalent paths. Where two fragments meet, a constant is per site, and is to be multiplied by both coverages. The adsorbate's atoms vibrate harmonically on a rigid slab, with imaginary modes and those under 50 cm⁻¹ raised to that, which understates the entropy of what is loosely bound.", "°C": [200, 300, 400], "forward": {"rev-vdW-DF2_zero_point_change_to_the_top_eV": -0.08, "rev-vdW-DF2_prefactor_over_the_top_at_300_°C_per_s": "7.0e+13", "log10_rate_constant_per_s": {"rev-vdW-DF2": [4.2, 6.0, 7.2], "r²SCAN+rVV10": [3.2, 5.2, 6.5], "optB88-vdW": [4.2, 6.0, 7.2], "RPBE": [6.7, 8.0, 9.0], "range": [3.5, 2.8, 2.5], "range_without_RPBE": [1.0, 0.8, 0.7]}}, "backward": {"rev-vdW-DF2_zero_point_change_to_the_top_eV": -0.21, "rev-vdW-DF2_prefactor_over_the_top_at_300_°C_per_s": "2.1e+14", "log10_rate_constant_per_s": {"rev-vdW-DF2": [4.0, 5.9, 7.2], "r²SCAN+rVV10": [5.6, 7.2, 8.4], "optB88-vdW": [5.5, 7.2, 8.3], "RPBE": [6.3, 7.8, 8.9], "range": [2.3, 1.9, 1.7], "range_without_RPBE": [1.6, 1.3, 1.2]}}}, "in_rev-vdW-DF2": {"apart": {"Co(iPr-amd)2*": "Co to 3 Co; N to 1 Co (×3)", "H*": "H to 3 Co", "Co(iPr-amd)*": "Co to 3 Co; N to 2 Co", "HiPr-amd*": "C to 1 Co; N to 2 Co; N to 1 Co"}, "along_the_path": {"before": {"eV_against_the_top_on_the_structures_mesh": -1.45, "parting_Co1–N7_Å": 1.96, "forming_N7–H56_Å": 2.52, "bonded": "Co to 4 Co; N to 1 Co (×4); H to 3 Co"}, "top": {"eV_against_the_top_on_the_structures_mesh": 0.0, "parting_Co1–N7_Å": 3.71, "forming_N7–H56_Å": 1.45, "bonded": "Co to 4 Co; N to 1 Co (×3); H to 2 Co"}, "after": {"eV_against_the_top_on_the_structures_mesh": -0.75, "parting_Co1–N7_Å": 4.54, "forming_N7–H56_Å": 1.04, "bonded": "Co to 3 Co; N to 1 Co (×2)"}}, "at_the_top": {"bonds_to_the_slab_Å": {"Co1–Co(s)": [2.18, 2.31, 2.53, 2.67], "N7–Co(s)": [2.22], "N18–Co(s)": [1.99], "N34–Co(s)": [2.05], "H56–Co(s)": [1.73, 1.84]}, "own_bonds_Å": {"C2–C6": 1.52, "C6–N7": 1.37, "N7–C8": 1.49, "C8–C10": 1.53, "C8–C14": 1.52, "C6–N18": 1.32, "N18–C19": 1.49, "C19–C21": 1.53, "C19–C25": 1.53, "C29–C33": 1.5, "Co1–N34": 2.22, "C33–N34": 1.39, "N34–C35": 1.49, "C35–C37": 1.53, "C35–C41": 1.53, "Co1–N45": 2.0, "C33–N45": 1.31, "N45–C46": 1.47, "C46–C48": 1.53, "C46–C52": 1.53}, "bader_charge_e": -0.52, "bader_charges_e": {"Co1": 0.39, "C2": 0.02, "C6": 0.99, "N7": -1.02, "C8": 0.34, "C10": 0.01, "C14": -0.02, "N18": -1.1, "C19": 0.33, "C21": 0.01, "C25": 0.01, "C29": 0.0, "C33": 0.98, "N34": -1.06, "C35": 0.34, "C37": 0.0, "C41": 0.02, "N45": -1.15, "C46": 0.36, "C48": 0.03, "C52": 0.01}, "work_function_eV": {"clean": 5.22, "with_it": 3.25}, "d_band_centre_of_the_bonded_atoms_when_clean_eV": -1.39, "moment_of_the_cell_μB": {"clean": 165.6, "with_it": 166.51}, "largest_move_of_a_slab_atom_Å": 0.36, "wavenumbers_cm-1": "1109i 51 52 55 57 63 71 80 84 89 98 104 106 115 116 134 139 154 157 163 173 181 183 185 190 205 212 218 220 227 244 253 261 265 269 300 315 333 334 342 365 386 392 409 411 434 464 469 487 493 495 522 570 578 654 659 710 766 771 788 807 859 864 887 893 895 901 904 905 914 926 927 928 962 981 1002 1007 1017 1028 1068 1083 1092 1102 1105 1111 1121 1131 1138 1139 1154 1155 1166 1234 1235 1274 1279 1281 1290 1308 1310 1324 1327 1332 1334 1335 1343 1344 1349 1356 1357 1359 1365 1392 1401 1408 1409 1414 1419 1420 1424 1424 1426 1429 1434 1435 1438 1440 1442 1444 1448 1449 1463 1495 1540 2665 2704 2800 2863 2866 2886 2897 2916 2925 2928 2934 2944 2944 2949 2955 2963 2970 2973 2979 2987 2993 2997 2997 2999 3002 3003 3006 3007 3007 3009 3011 3012 3051 3141", "structure_Å": "Co1 0.00 0.00 1.73; C2 -1.93 3.29 4.42; H3 -1.25 4.06 4.78; H4 -1.53 2.32 4.77; H5 -2.90 3.44 4.91; C6 -2.05 3.28 2.91; N7 -2.84 2.32 2.35; C8 -3.73 1.55 3.25; H9 -3.20 1.41 4.20; C10 -5.04 2.30 3.53; H11 -5.64 1.76 4.28; H12 -4.86 3.32 3.88; H13 -5.64 2.37 2.60; C14 -4.01 0.15 2.73; H15 -3.09 -0.35 2.41; H16 -4.73 0.18 1.88; H17 -4.50 -0.47 3.51; N18 -1.39 4.14 2.15; C19 -0.59 5.24 2.75; H20 -0.23 5.81 1.86; C21 0.72 4.81 3.41; H22 1.28 4.16 2.72; H23 0.60 4.27 4.37; H24 1.33 5.70 3.60; C25 -1.42 6.27 3.51; H26 -2.28 6.57 2.88; H27 -0.81 7.17 3.68; H28 -1.81 5.93 4.48; C29 1.39 -3.02 3.96; H30 2.41 -2.77 4.28; H31 1.43 -3.90 3.30; H32 0.81 -3.30 4.85; C33 0.74 -1.89 3.22; N34 -0.37 -2.09 2.39; C35 -1.56 -2.70 3.04; H36 -2.39 -2.50 2.32; C37 -1.51 -4.21 3.24; H38 -0.86 -4.51 4.08; H39 -2.52 -4.60 3.43; H40 -1.13 -4.72 2.33; C41 -1.90 -1.99 4.36; H42 -1.90 -0.90 4.24; H43 -1.18 -2.25 5.16; H44 -2.90 -2.30 4.70; N45 1.13 -0.65 3.24; C46 2.29 -0.16 4.00; H47 2.30 -0.69 4.98; C48 2.09 1.33 4.26; H49 2.06 1.87 3.29; H50 2.92 1.74 4.85; H51 1.15 1.52 4.79; C52 3.61 -0.42 3.28; H53 3.74 -1.47 2.99; H54 4.46 -0.12 3.92; H55 3.66 0.20 2.36; H56 -3.63 2.87 1.27; Co(s) 1.18 -0.20 -0.09; Co(s) -0.15 1.92 0.09; Co(s) -1.48 -0.20 -0.03; Co(s) -0.16 -2.29 0.36; Co(s) -2.66 1.96 0.16; Co(s) -1.40 4.12 0.16; Co(s) -3.93 4.16 -0.01"}}, "notes": ["Whatever has over nine atoms other than H is in a wider cell than the rest. Each energy is taken against its own cell's clean slab."], "doubts": ["Some of these results are doubtful; see the notes after them."], "notes_on_the_results": {"doubts": ["The top changes the cell's moment by +0.9 μB in rev-vdW-DF2, but by +3.0 in r²SCAN+rVV10, so their magnetic states may differ.", "The minimum just before the top, with the reactants side by side, lies 0.48 eV below them apart, so the barrier from there is that much higher."]}, "run_times": ["a search for a fragment's poses with the learned potential PET-MAD (155 atoms): 2,912 s on 16 vCPUs (AMD EPYC).", "a search for a step's saddles with the learned potential PET-MAD, 2 runs (156 atoms): 3,647 to 9,978 s each on 16 vCPUs (Intel Xeon).", "rev-vdW-DF2 search for a saddle and its ends in our DFT code, with the learned potential PET-MAD choosing the steps, 2 runs (156 atoms): 3,810 to 10,406 s each on 16 vCPUs (AMD EPYC, Intel Xeon).", "rev-vdW-DF2 relaxation of a slab in our DFT code (100 atoms): 225 s on 16 vCPUs (AMD EPYC).", "rev-vdW-DF2 single point on a slab in our DFT code, with a search for lower electronic states, 3 runs (100 to 156 atoms): 552 to 763 s each on 16 vCPUs (Intel Xeon).", "r²SCAN+rVV10 single point on a slab in our DFT code, with a search for lower electronic states, 2 runs (100 to 156 atoms): 836 to 1,075 s each on 16 vCPUs (Intel Xeon).", "optB88-vdW single point on a slab in our DFT code, with a search for lower electronic states, 2 runs (100 to 156 atoms): 289 to 1,193 s each on 16 vCPUs (AMD EPYC, Intel Xeon).", "RPBE single point on a slab in our DFT code, with a search for lower electronic states, 2 runs (100 to 156 atoms): 297 to 534 s each on 16 vCPUs (AMD EPYC, Intel Xeon).", "searches for saddles and their ends with a learned potential, and not DFT (156 atoms): 31 s on one shared H100.", "rev-vdW-DF2 force constants of an adsorbate by finite differences in our DFT code, 10 runs (156 atoms): 1,993 to 3,482 s each on 16 vCPUs (AMD EPYC, Intel Xeon)."]}